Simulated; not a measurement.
{"formula": "Tl2SiS3", "space_group": "P-1", "property": "point defect", "of": {"defect": "Si on S's site", "site": ["S", "2i", 0.479, 0.7511, 0.9962]}, "method": {"name": "r²SCAN+rVV10 supercell at one k-point, searched from several starting structures in PBEsol, corrected for its size, and set against HSE06's band edges", "program": "VASP 6.6.1, with our DFT code for the band edges and the permittivity, and pydefect 0.10.1 for the correction", "known_error": "This sort of defect wasn't checked systematically, but donors' levels deeper than 0.1 eV were 0.4 eV from measured ones on average, and anion vacancies' 0.6 eV, and localised holes were up to 0.8 eV too deep; formation energies were 0.5 eV off for Schottky and Frenkel pairs, nearly all in halides, and a like calculation of neutral oxygen vacancies was 0.8 eV off."}, "notes": ["Charges from +2 to −2 were calculated, in a supercell of 48 atoms whose images lie 10.7 Å apart. There, at one mean-value k-point, away from Γ, VASP relaxed 18 defect structures with PBEsol, and then, with r²SCAN+rVV10, the best at each charge that the defect held. A relaxation stops, often at its first step in the second functional, once it is predicted to gain under 4 meV more in the first or 8 meV in the second, and that gain is counted. One that runs out of steps may have up to 50 meV left. The size correction (after Kumagai and Oba) uses a static permittivity of 12 to 22 by axis. Of three sites it is on the one that is lowest at a charge of −2, by 0.34 and 0.35 eV in PBEsol. Its other charges were started only there, and on another site its levels may differ.", "The remaining notes are on the crystal's structure and ground state.", "The gap in r²SCAN+rVV10 is typically 20 to 30% too narrow, by our tests.", "With spin–orbit coupling a gap in r²SCAN+rVV10 is usually too narrow, so it needn't be nearer the real one than the gap without."], "caution": "Some of these results are doubtful; see the notes after them.", "structure": {"cell": {"a": 6.549, "b": 6.681, "c": 8.328, "alpha": 68.2, "beta": 90.86, "gamma": 68.52}, "sites": [["Tl", "2i", 0.0592, 0.1115, 0.1713], ["Tl", "2i", 0.3112, 0.2574, 0.6098], ["Si", "2i", 0.4538, 0.4318, 0.1789], ["S", "2i", 0.1277, 0.5076, 0.2269], ["S", "2i", 0.2996, 0.7474, 0.5977], ["S", "2i", 0.479, 0.7511, 0.9962]], "relaxed_in": "r²SCAN+rVV10", "starting_structure": "a calculated one from the Materials Project"}, "values": {"host_band_gap_eV": 2.64, "stable_charges": [2, 0, -1, -2], "transition_levels": [{"charges": "+2/0", "above_valence_band_eV": 0.72, "below_conduction_band_eV": 1.92}, {"charges": "0/-1", "above_valence_band_eV": null, "below_conduction_band_eV": null}, {"charges": "-1/-2", "above_valence_band_eV": 1.77, "below_conduction_band_eV": 0.87, "kind": "hole localised at the defect"}], "formation_energy_with_fermi_level_at_valence_band_top_eV": {"+2": 0.89, "+1": 1.74, "0": 2.32, "-1": 3.75, "-2": 5.51}, "formation_energy_with_fermi_level_in_mid_gap_eV": 2.32, "growth_for_these_energies": {"favours_the_defect": "most", "chemical_potentials_from_elements_at_0_K_eV": {"Si": 0.0, "S": -1.33}, "in_equilibrium_with": ["elemental Si", "solid Tl₄SiS₄ from the Materials Project"]}, "opposite_growth": {"chemical_potentials_from_elements_at_0_K_eV": {"Si": -2.66, "S": 0.0}, "in_equilibrium_with": ["elemental S", "solid Tl₄SiS₄ from the Materials Project"], "adds_to_formation_energy_eV": 3.99}, "unpaired_electrons": {"+2": 0, "0": 0, "-1": 1, "-2": 0}}, "ground_state": {"method": "r²SCAN+rVV10", "program": "our DFT code", "energy_above_hull_meV_per_atom": 0, "magnetic_order": "none"}, "notes_on_the_results": {"notes": ["Aligned by the mean electrostatic potential, HSE06's valence-band top lies 0.21 eV below r²SCAN+rVV10's, and its conduction-band bottom 0.18 eV above r²SCAN+rVV10's, whose gap is 2.25 eV with the supercell's settings. These values leave out spin–orbit coupling, which narrows the ground state's gap by 0.13 eV. Unless it is said below, a deep level stays put while those edges move, so its depth changes by that edge's shift.", "The level (+2/0) takes more than one electron at once (negative U), and there the charge +1 lies 0.13 eV higher. The level (0/−1) isn't settled, since if the localised hole comes out too deep, it comes out too near the valence band. The crossing (0/−2) doesn't depend on that, and lies 1.60 eV above the valence-band top. At the level (−1/−2) the hole is localised on and around one Si (one with 2 Si neighbours). Its energy is taken from the orbital that it empties, in the distorted cell with that orbital filled, since r²SCAN would spread it out, and moves with the valence-band top from r²SCAN to HSE06. In our tests holes that spread this far over their neighbours came out 0.2 to 0.3 eV too deep in a cell of the usual size.", "At a charge of −2, it has 2 Si at 2.31 Å and 1 Tl at 3.12 Å, where S had 2 Si at 2.18 Å, and lies 0.3 Å off the site. At a charge of 0, it has 2 Si at 2.29 to 2.39 Å and 1 S at 2.38 Å, where S had 2 Si at 2.18 Å, and lies 0.3 Å off the site, and one S atom has moved 1.0 Å towards the defect's site. At a charge of +2, it has 2 S at 2.35 Å and 2 Si at 2.54 Å, where S had 2 Si at 2.18 Å, and lies 0.9 Å off the site, and 2 S atoms have moved 0.8 Å towards the defect's site. At a charge of −1 the defect has the localised hole. 33% of its orbital is on one Si, with 16% on one Tl nearby. The Si's 2 bonds to Si, of 2.31 Å, lengthen by 0.03 Å. Farther out, two Tl at 3.17 to 3.20 Å move most, by 0.22 Å.", "The following capture's numbers are only for information, and aren't settled, since the carrier is loosely trapped, and in GaN such a one's emission came out 0.8 eV too low. At a charge of −1 the defect can capture an electron from the conduction-band bottom, which frees 0.87 eV. The atoms then move, by 5.8 amu^½ Å in mass-weighted distance, and give 0.30 eV to phonons, so the emission peaks at 0.57 eV. Of that relaxation, 0.17 eV is the correction for the cell's size, mostly for the ions' polarisation beyond it. The motion and its forces are only those within the cell. By the forces that set off that motion, the phonons' mean energy is 34 meV, and so the Huang–Rhys factor is 8.9. That makes the band 0.24 eV wide at half its height in the cold, and 0.31 eV at 300 K. The two states' parabolas cross 0.27 eV up, which is the classical barrier to capture without light. Any error in HSE06's gap passes into these energies.", "These numbers aren't settled, and are only for information. Counted from the valence-band top, the runs put the level (0/−1) at 1.42 eV.", "The charge −1 is stable by only 0.17 eV, which is within this method's error, so it may not be stable at all. Only the nearest neighbours are listed, so longer bonds may be left out. In such a compound of Tl, HSE06's gap may be too wide as well as too narrow, and the levels' depths err with it. The edges' error also passes into the formation energies of charged states, and of those with a shallow or localised carrier.", "The remaining notes are on the crystal's structure and ground state.", "Learned potentials relaxed some other structures of this formula and put them higher, and DFT didn't calculate them, so one may still be lower."]}, "run_times": {"this_property": ["Our DFT code, r²SCAN single point (12 atoms, 36 k-points): 9 s on 4 vCPUs (AMD EPYC).", "Our DFT code, r²SCAN single point (12 atoms, 120 k-points): 8 s on 16 vCPUs (AMD EPYC).", "Our DFT code, r²SCAN single point with band energies, 2 runs (12 atoms, 36 k-points): 6 s (bands at 53 k-points) and 10 s (bands at 102 k-points) on 16 vCPUs (AMD EPYC).", "Our DFT code, r²SCAN single point with band energies, 2 runs (12 atoms, 36 k-points): 12 s (bands at 15 k-points) and 16 s (bands at 30 k-points) on 4 vCPUs (AMD EPYC).", "Our DFT code, HSE06 single point with band energies (12 atoms, 36 k-points, bands at 4 k-points): 2.4 min on 16 vCPUs (AMD EPYC).", "Our DFT code, r²SCAN single point with band energies (12 atoms, 60 k-points, bands at 4 k-points): 11 s on 4 vCPUs (AMD EPYC).", "Our DFT code, r²SCAN DFPT Γ-point phonons, permittivity and Born charges with their ground state (12 atoms, 48 k-points, further k-points of its own for the field's response): 44 s on 16 vCPUs (AMD EPYC).", "Our DFT code, r²SCAN DFPT Γ-point phonons with their ground state (12 atoms, 210 k-points): 83 s on 16 vCPUs (AMD EPYC).", "pydefect, finite-size charge corrections, 28 runs: 2 to 5 s each on 4 vCPUs (AMD EPYC), summing to 85 s.", "Its runs, timed or not, include those on the perfect crystal, and any on an element, but not those behind its hull of competing phases."]}}